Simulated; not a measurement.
{"formula": "Ag5Cu3HP4O16", "space_group": "C2/c", "property": "magnetic ground state among collinear orders", "method": {"name": "r²SCAN+U (U = 3 eV on Cu)", "program": "dft", "known_error": "It can choose the wrong order, or give one to a crystal that really has none, and on three antiferromagnets of divalent Cu in our tests, r²SCAN with a U made the strongest coupling 1.3 to 1.9 times the measured one. Its competing phases and elements may have used any of our builds. Put on one zero, their energies agreed within 0.13 meV per atom in nine of ten, but about one magnetic run in fifty ended in another state."}, "notes": ["The moments are spins alone, and a site's is that within a sphere whose radius is about 0.4 of its atom's shortest bond.", "A label such as Cu1 counts that element's sites, in the structure's order.", "In our tests on ten oxides and oxychlorides of divalent Cu, the gap in r²SCAN with a U missed measured ones by 0.4 eV on average, and was from 1.0 too narrow to 0.4 too wide.", "Where Cu is beyond divalent, the gap and the moments can be false: r²SCAN with a U gave both to LaCuO₃, whose films are paramagnetic metals (Wang et al., arXiv:2504.07369, 2025)."], "caution": "Some of these results are doubtful; see the notes after them.", "values": {"magnetic_order": "ferrimagnetic", "kind_of_order_is_decided_in_this_method": false, "net_moment_μB_per_formula_unit": 1.0, "magnetisation_T": 0.034, "site_moments_μB": {"Cu1": -0.72, "Cu2": 0.74, "O1": 0.05, "O3": 0.05, "O5": 0.05, "O8": -0.05}, "list_of_orders": [{"order": "spins opposed in all of the Cu1–Cu2 pairs at 3.47 Å, all at 3.75 Å, all of the Cu2–Cu2 pairs at 4.52 Å and all at 6.78 Å", "energy_meV_per_magnetic_atom": -4.2}, {"order": "spins opposed in all of the Cu1–Cu2 pairs at 3.47 Å, all at 3.75 Å, all of the Cu2–Cu2 pairs at 4.52 Å and none at 6.78 Å", "energy_meV_per_magnetic_atom": -4.1}, {"order": "spins opposed in all of the Cu1–Cu2 pairs at 3.47 Å, all at 3.75 Å, none of the Cu2–Cu2 pairs at 4.52 Å and all at 6.78 Å", "energy_meV_per_magnetic_atom": -3.7}, {"order": "the ground state's order (spins opposed in all of the Cu1–Cu2 pairs at 3.47 Å, all at 3.75 Å, none of the Cu2–Cu2 pairs at 4.52 Å and none at 6.78 Å)", "energy_meV_per_magnetic_atom": -3.7}, {"order": "parallel spins", "energy_meV_per_magnetic_atom": 0}]}, "structure": {"cell": {"a": 17.718, "b": 5.165, "c": 16.54, "beta": 114.41}, "sites": [["Ag", "4e", 0, 0.2462, 0.25], ["Ag", "8f", 0.1377, 0.2191, 0.1276], ["Ag", "8f", 0.177, 0.2473, 0.755], ["Cu", "4c", 0.25, 0.25, 0], ["Cu", "8f", 0.0998, 0.2114, 0.4746], ["H", "4e", 0, 0.7582, 0.25], ["P", "8f", 0.0048, 0.3101, 0.602], ["P", "8f", 0.2175, 0.2381, 0.3787], ["O", "8f", 0.0046, 0.3893, 0.1], ["O", "8f", 0.0347, 0.2223, 0.7018], ["O", "8f", 0.0754, 0.2094, 0.5783], ["O", "8f", 0.0804, 0.2048, 0.9549], ["O", "8f", 0.1305, 0.2686, 0.3765], ["O", "8f", 0.2131, 0.3014, 0.2865], ["O", "8f", 0.2206, 0.0735, 0.5513], ["O", "8f", 0.2493, 0.4564, 0.0969]], "relaxed_in": "r²SCAN+U (U = 3 eV on Cu)", "starting_structure": "a measured one from the Crystallography Open Database"}, "ground_state": {"method": "r²SCAN+U", "program": "dft", "energy_above_hull_meV_per_atom": 7}, "notes_on_the_results": {"notes": ["By their coarse meshes of k-points, the list's energies can be several meV off.", "The magnetic order is undecided, since the lowest states are too close to rank with confidence. One of them has opposed spins and no net moment, and the values are for another. Spins are opposed in all of the Cu1–Cu2 pairs at 3.47 Å and in all at 3.75 Å.", "No state is clearly lower than this one, of those found from 20 collinear starts. The list's distances and energies, per Cu, are from rougher runs with fewer k-points, on the structure relaxed from parallel spins. With the full k-points, and relaxed only where that promised a gain, this state lies 3.7 meV per Cu below parallel spins. Relaxing this order promised next to no gain, so its structure is the one to which the parallel start relaxed. The gap depends on the order: in r²SCAN+U and on the same k-points, another state, with opposed spins and no net moment, has a gap that is 0.05 eV wider. The list leaves out further states, from −3.6 up.", "The electrons with a U may settle in several states, and this is the lowest that a search found in this cell."]}}